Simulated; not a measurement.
{"formula": "NiTiO3", "space_group": "R-3", "property": "the optical frequencies, with the atoms that move in each", "method": {"name": "lattice dynamics at Γ, starting from the crystal as relaxed in rev-vdW-DF2", "program": "VASP 6.6.1", "run_in": "rev-vdW-DF2", "as_run": ["VASP calculated the vibrations at Γ from displacements in rev-vdW-DF2, for the relaxed crystal, in its magnetic order."], "in_general": "The harmonic frequencies at the zone centre of the primitive cell are calculated in the ground state's own method and magnetic order, for a metal or an insulator. They leave out the longitudinal shift, anharmonicity and the rest of the zone, so they can't show that a crystal is stable. Against 15 or more crystals' measurements, r²SCAN's and HSE06's highest frequency was typically 2 or 3% off, more if soft. Our DFT code gives the force constants, or VASP the forces on displaced atoms, from which our own scripts take them. The scripts impose the crystal's symmetry and the acoustic sum rule, and find the modes."}, "notes": ["VASP calculated the vibrations at Γ from displacements in rev-vdW-DF2, for the relaxed crystal, in its magnetic order."], "values": {"lowest_optical_vibration_at_Γ_in_cm⁻¹": 191, "highest_vibration_at_Γ_without_the_longitudinal_shift_in_cm⁻¹": 654}, "structure": {"cell": {"a": 5.039, "c": 13.677}, "sites": [["Ni", "6c", 0, 0, 0.151], ["Ti", "6c", 0, 0, 0.3561], ["O", "18f", 0.0124, 0.6981, 0.2524]], "relaxed_in": "rev-vdW-DF2", "starting_structure": "a measured one from the Crystallography Open Database"}, "notes_on_the_results": {"notes": ["Optical vibrations at Γ in cm⁻¹, each with the element that has the largest share of its kinetic energy: 191 (83% Ni), 224 (81% Ti), 227 (×2, 49% Ti), 228 (×2, 87% Ni), 264 (52% Ni), 279 (×2, 94% O), 299 (×2, 78% O), 327 (×2, 54% Ti), 343 (53% O), 379 (99% O), 406 (×2, 94% O), 435 (×2, 75% O), 453 (96% O), 459 (74% O), 522 (×2, 87% O), 582 (×2, 87% O), 632 (97% O), 654 (99% O). In a polar crystal these are the transverse frequencies.", "Each element's frequency in cm⁻¹, if one of its atoms moved in every primitive cell, all in step, with the other atoms held, as a root mean square over sites and directions: Ni 223, Ti 317 and O 438. The root mean square of all the frequencies at Γ, with the three acoustic ones as zero, is 381 cm⁻¹."]}, "run_times": {"this_calculation": ["VASP, rev-vdW-DF2 forces in one displaced cell for Γ phonons, 10 runs (20 atoms, 108 k-points, spin-polarised): 9.6 to 14 min each on 16 vCPUs, summing to 2.0 h."]}}